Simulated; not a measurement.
{"formula": "Tl2MnBr4Cl2", "space_group": "I4/mmm", "property": "relaxed structure and formation energy", "method": {"name": "r²SCAN+U+rVV10 (U = 1.7 eV on Mn)", "program": "our DFT code", "known_error": "On oxides and halides with a U in our tests, it missed measured formation enthalpies by 0.03 eV per atom and volumes by 2% on average. Its competing phases and elements may have used any of our builds. Put on one zero, their energies agreed within 0.13 meV per atom in nine of ten, but about one magnetic run in fifty ended in another state."}, "notes": ["A learned potential took the relaxation's first steps, and DFT finished it. No distortion of lower symmetry was looked for, except any that an order of spins or orbitals brings, so the crystal may be unstable against one.", "The values with spin–orbit coupling rest on a further run, with no atom moved and the spins started along c. All the others leave it out. In our tests on six compounds, our DFT code and VASP differed by 0.01 eV per atom on average in the coupling's effect on the formation energy.", "The hull is built from a list of measured and predicted phases of these elements, in the same method. Most of those were relaxed by a learned potential and then loosely by DFT, which in a few left the potential's cell as it was.", "The energies of the metals with a U, and of O₂, F₂ and Cl₂, each have a shift that is fitted to measured formation enthalpies.", "The formation energy is relative to hcp Tl, Mn's fitted energy, solid Br₂ and Cl₂'s fitted energy.", "Our list of phases has no other structure of this formula, so none was compared.", "Its gap is called direct or indirect in the zone of the magnetic cell, which is twice as large as the crystal's primitive cell and folds its bands.", "In our tests on five chlorides and bromides, the gap in r²SCAN with a U was up to 1.5 eV too narrow.", "r²SCAN+U+rVV10 can choose the wrong magnetic order, or give one to a crystal that really has none."], "caution": "Some of these results are doubtful; see the notes after them.", "structure": {"cell": {"a": 7.131, "c": 9.758}, "sites": [["Tl", "4d", 0, 0.5, 0.25], ["Mn", "2a", 0, 0, 0], ["Br", "8h", 0.2448, 0.2448, 0], ["Cl", "4e", 0, 0, 0.2332]], "relaxed_in": "r²SCAN+U+rVV10 (U = 1.7 eV on Mn)", "before_relaxation": {"source": "a calculated one from the Alexandria database", "space_group": "I4/mmm", "cell": {"a": 7.325, "c": 10.039}, "sites": [["Tl", "4d", 0, 0.5, 0.25], ["Mn", "2a", 0, 0, 0], ["Br", "8h", 0.2383, 0.2383, 0], ["Cl", "4e", 0, 0, 0.2258]]}}, "values": {"formation_energy_eV_per_atom": -0.938, "energy_above_hull_meV_per_atom": 84, "band_gap_eV": 0.41, "gap_is_direct": true, "least_direct_gap_eV": 0.41, "density_g_per_cm3": 5.72, "volume_Å3_per_atom": 27.57, "magnetic_order": "antiferromagnetic", "kind_of_order_is_decided_in_this_method": true, "net_moment_μB_per_formula_unit": 0.0, "formation_energy_with_spin_orbit_eV_per_atom": -0.896, "band_gap_with_spin_orbit_eV": 0.39, "dimensions_of_bonding": 3, "is_polar": false, "nearest_neighbours_Å": {"Mn–Cl": 2.28, "Mn–Br": 2.47, "Tl–Br": 3.51}, "neighbours": {"Tl": "8 Br at 3.51 Å [distorted TlBr₈ cube]", "Mn": "2 Cl at 2.28 Å and 4 Br at 2.47 Å [MnCl₂Br₄ octahedron]", "Br": "1 Mn at 2.47 Å and 4 Tl at 3.51 Å", "Cl": "1 Mn at 2.28 Å"}, "shortest_distances_of_other_pairs_Å": {"Tl–Cl": 3.57}, "lowest_mixture_of_other_formulas": [{"formula": "Tl2Br3", "space_group": "C2/c", "share_of_atoms": 0.37, "formation_energy_eV_per_atom": -0.826, "structure_is_from": "the Materials Project"}, {"formula": "MnCl2", "space_group": "R-3m", "share_of_atoms": 0.333, "formation_energy_eV_per_atom": -1.635, "structure_is_from": "the Materials Project"}, {"formula": "TlBr3", "space_group": "C2/m", "share_of_atoms": 0.296, "formation_energy_eV_per_atom": -0.577, "structure_is_by_analogy": true}], "energy_above_that_mixture_meV_per_atom": 84}, "notes_on_the_results": {"notes": ["Through its 8 Br, Tl shares faces with 2 Tl, edges with 4 Tl and 4 Mn, and corners with 8 Tl. Through its 4 Br and 2 Cl, Mn shares edges with 8 Tl.", "Occupations of the d shells' natural orbitals, out of 1 for each spin, with U = 1.7 eV on Mn: Mn, majority 1.00 × 3, 0.74, 0.67 and minority 0.31, 0.29, 0.08 × 3.", "The electrons with a U may settle in several states, and this is the lowest that a search found in this cell.", "Spin–orbit coupling changes the gap by at most a third, and on average narrows the direct gaps by under a third of the least one, so the bands are taken not to be inverted by it."]}, "run_times": {"relaxation_and_ground_state": ["The learned potential PET-OMat, first guess at the structure, which DFT may not use (9 atoms): 10 s on 4 vCPUs (AMD EPYC).", "Our DFT code, r²SCAN+U+rVV10 single point, 16 runs (spin-polarised): from 8 s (9 atoms, 75 k-points) to 27 s (18 atoms, 16 k-points, light settings) on 4 vCPUs, summing to 3.6 min.", "Our DFT code, r²SCAN+U+rVV10 single point, 3 runs (18 atoms, 32 k-points, spin-polarised, light settings): 6 to 17 s each on 16 vCPUs, summing to 36 s.", "Our DFT code, r²SCAN+U+rVV10 search for the lowest filling of the orbitals, 2 runs (spin-polarised, light settings): 18 s (18 atoms, 4 k-points) and 23 s (9 atoms, 2×2×2 k-mesh) on 4 vCPUs.", "Our DFT code, r²SCAN+U+rVV10 relaxation, 4 runs (spin-polarised): from 10 s (9 atoms, 7×7×7 k-mesh, 2 steps) to 59 s (18 atoms, 192 k-points, 4 steps) on 16 vCPUs, summing to 1.8 min.", "Our DFT code, r²SCAN+U+rVV10 single point with band energies, 3 runs (18 atoms, spin-polarised): from 7 s (32 k-points, bands at 8 k-points) to 19 s (192 k-points, bands at 55 k-points) on 16 vCPUs (AMD EPYC), summing to 42 s.", "Our DFT code, r²SCAN+U+rVV10+SOC single point with band energies, 2 runs (18 atoms, 32 k-points): 21 s (bands at 8 k-points) and 75 s (with a search for the band edges over many further k-points) on 16 vCPUs.", "Together these used 92 vCPU-minutes."]}}